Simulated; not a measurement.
{"formula": "Na2MnSe2S", "space_group": "C2/m", "property": "Bader charges", "method": {"name": "r²SCAN, with Bader's analysis of the density", "program": "our DFT code", "known_error": "In our tests on over 100 crystals, our DFT code's and VASP's mean charges of an element differed by 0.01 e in the median, and by about 0.3 e at most, in perchlorates, where our DFT code's match a calculation with all the electrons."}, "notes": ["A Bader charge is not an oxidation state: in a salt it's usually smaller, and in an alloy it also counts how the atoms share the space.", "Our own script averages the atoms' charges, and gives any maximum of the density on a bond between two like atoms of a non-metal or metalloid to those atoms.", "The remaining notes are on the crystal's structure and ground state.", "r²SCAN can choose the wrong magnetic order, or give one to a crystal that really has none."], "caution": "The crystal's structure or ground state is in some doubt; see the notes after the results.", "structure": {"cell": {"a": 6.617, "b": 11.357, "c": 7.004, "beta": 108.69}, "sites": [["Na", "2a", 0, 0, 0], ["Na", "2d", 0, 0.5, 0.5], ["Na", "4g", 0, 0.3536, 0], ["Mn", "4h", 0, 0.1599, 0.5], ["Se", "8j", 0.2422, 0.1905, 0.2907], ["S", "4i", 0.1886, 0, 0.7028]], "relaxed_in": "r²SCAN", "starting_structure": "a calculated one from the Open Quantum Materials Database"}, "values": {"mean_charges_e": {"Na": 0.85, "Mn": 1.26, "Se": -0.93, "S": -1.09}, "mean_basin_volumes_Å3": {"Na": 9.3, "Mn": 10.2, "Se": 32.9, "S": 30.0}}, "ground_state": {"method": "r²SCAN", "program": "our DFT code", "energy_above_hull_meV_per_atom": 30, "magnetic_order": "antiferromagnetic"}, "notes_on_the_results": {"notes": ["The remaining notes are on the crystal's structure and ground state.", "Without a U, the gap in r²SCAN of a compound with moments on an open d shell can be several times too narrow."]}, "run_times": {"this_property": ["Our DFT code, r²SCAN single point with Bader charges (24 atoms, 96 k-points, spin-polarised): 58 s on 16 vCPUs (Intel Xeon)."]}}